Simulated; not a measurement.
{"formula": "CePuBr6", "space_group": "C2/m", "property": "band gap", "method": {"name": "HSE06, without phonons or spin–orbit coupling", "program": "dft", "known_error": "We have no test on such magnets, and in our tests on four magnetic dioxides of actinides HSE06 missed the measured gap by 0.3 eV on average."}, "notes": ["The least direct gap is taken within one spin.", "Spin–orbit coupling, which is left out, splits a partly filled f shell, and may change this gap markedly.", "Coordinates of k are in the reciprocal axes of the conventional cell.", "The remaining notes are on the crystal's structure and ground state.", "r²SCAN leaves the 4f electron of trivalent Ce at the Fermi level, which can make an insulator a metal. A partly filled 4f shell has several states in r²SCAN, and a calculation can end in one that is up to 0.1 eV per atom above the lowest.", "A partly filled 5f shell has several states in r²SCAN, and a calculation can end in one that is up to 0.1 eV per atom above the lowest, with another gap and another ranking of the magnetic orders.", "r²SCAN puts the filled 5f levels of plutonium too high and the empty ones too low, so the real gap may be much wider than r²SCAN's, as it was by 1.5 to 2 eV in our tests of three dioxides.", "r²SCAN+rVV10 can choose the wrong magnetic order, or give one to a crystal that really has none."], "caution": "The crystal's structure or ground state is in some doubt; see the notes after the results.", "values": {"band_gap_eV": 3.35, "gap_type": "indirect", "valence_top_at": "Γ", "conduction_bottom_at": "zone-boundary point k = (0, 1, 0.5)", "least_direct_gap_eV": 3.46, "least_direct_gap_at": "Γ", "band_gap_with_spin_orbit_eV": null}, "structure": {"cell": {"a": 7.186, "b": 11.661, "c": 7.188, "beta": 106.59}, "sites": [["Ce", "2a", 0, 0, 0], ["Pu", "2d", 0, 0.5, 0.5], ["Br", "4i", 0.2483, 0, 0.7459], ["Br", "8j", 0.2559, 0.1666, 0.2522]], "relaxed_in": "r²SCAN+rVV10", "starting_structure": "a calculated one from the Alexandria database"}, "ground_state": {"method": "r²SCAN+rVV10", "program": "dft", "energy_above_hull_meV_per_atom": 81, "band_gap_eV": 0.63, "band_gap_with_spin_orbit_eV": 0.74, "magnetic_order": "ferromagnetic", "kind_of_order_is_decided_in_this_method": false}, "notes_on_the_results": {"notes": ["Both edges belong to the majority spin.", "HSE06 was started in more than one way, since it can stay in whichever state of an open shell it begins with.", "The run that is given began from a filling of the orbitals that a search in PBEsol+U had found, with a U on the d or f orbitals in its semilocal first stage alone.", "It ends 21 meV per atom below the state that HSE06 reaches from r²SCAN+rVV10's moments alone, on the same structure.", "HSE06 with spin–orbit coupling isn't set up here for magnets. The change that the coupling makes in r²SCAN+rVV10 would leave a gap of 3.46 eV, but what it does to this partly filled shell there needn't hold in HSE06.", "The remaining notes are on the crystal's structure and ground state.", "The ground state's moments on plutonium are the spins alone, without the orbital moments that spin–orbit coupling brings. The real moments on plutonium, and their order, may be quite different, or they may vanish.", "The magnetic order is undecided, since the lowest states are too close to rank with confidence.", "The magnetic order is in doubt, since the runs that ranked the orders may have filled the orbitals differently."]}, "run_times": {"this_property": ["HSE06 single point with band energies, 2 runs (8 atoms, 3×3×3 k-mesh, bands at 7 k-points, spin-polarised): 4.4 to 5.3 min each on 16 vCPUs (Intel Xeon).", "PBEsol+U single point, 2 runs (8 atoms, 8 k-points, spin-polarised): 14 to 62 s each on 4 vCPUs (Intel Xeon).", "PBEsol+U search for the lowest filling of the orbitals (8 atoms, 8 k-points, spin-polarised, light settings): 85 s on 4 vCPUs (Intel Xeon).", "Together these used 2.8 vCPU-hours."]}}